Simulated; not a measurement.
{"series": "The electrode's outermost W site at interface 1, in a stack of orthorhombic Hf₀.₅Zr₀.₅O₂ between W(001) electrodes with 6.0 more O per nm², by what takes it", "what_changes": "what takes it", "about": "These values are gathered from the members' own records, and the series may have further members that aren't given here. A pair of members is compared in the methods that have both. The methods disagree on it if two put it in opposite orders, each by more than any stated margin, and it's otherwise too close to tell if one is within that margin. Signs are counted likewise. A percentage is null where the mean size is within the margin. Agreement between methods doesn't show that they're right.", "quantities": [{"quantity": "the formation energy at the electrode's Fermi level, with atoms from their elements, in eV"}, {"quantity": "the shift of the electron barrier at the nearer interface, in eV", "methods_and_checks": ["Plane-wave PAW DFT, with waves that fade out about a cutoff of 510 eV and end at 561, a shifted 2×2×1 k-mesh and 0.2 eV of Gaussian smearing, extrapolated to none. The meta-GGA r²SCAN relaxed all the atoms, and so did the screened hybrid HSE06 for a defect that was put over 3.5 Å into the oxide. The other values, with the meta-GGA LAK's and the GGA PBEsol's, are single points on r²SCAN's structures. Each functional's last run had a search for lower electronic states, and a free spin unless a note says otherwise. A hybrid gives the oxide the widest gap of these, and is the least suited to the metal. Against 10 measured barriers for electrons, in stacks with stoichiometric interfaces, HSE06 was 1.34 eV off on average (42% of their size), mostly too low. That failed our check, as it did no better between like cases than predicting no change. Against 8 measured barriers for electrons, in stacks with oxidised interfaces, HSE06 was 0.80 eV off on average (25% of their size), mostly too low. That failed our check, as it did no better between like cases than predicting no change. A defect's shift of the barrier had the measured sign in 9 of 9 cases in HSE06, as a median over sites, though 7 of those medians were under 0.1 eV. No formation energy or size of a shift was checked. The cell is neutral, so any charge on the defect comes from the electrodes, whose Fermi level sets it. Every value is for this cell's 7.5 × 10¹³ defects per cm², with no correction to a lone defect. Inside the oxide that density favours smaller charges, lowers a positive defect's levels and raises a negative one's. No value has vibrations or temperature. The site lies in the electrode's outer plane at interface 1, where W70 had six W and two O."], "members": [{"member": "Al", "note": "In HSE06 and LAK the spins of far atoms differ from the clean stack's, which adds noise to that energy.", "r²SCAN": -0.14, "PBEsol": -0.11}, {"member": "a vacancy", "note": "In r²SCAN O88 has left its site, 1.5 Å from the electrode's outer plane at interface 1, for a place 2.0 Å away and in the electrode's outer plane at interface 1. So the values are of the defect together with that rearrangement. In r²SCAN the bonding also changed over 5 Å from the defect (9 bonds), which is particular to this model, and the bands' shifts include that dipole. Atoms there moved by up to 0.8 Å, so in another cell the energy could differ by half an eV or more. The barrier's shift is this form's, and not the defect's in general. In r²SCAN another form, in which no atom has left its site, is 0.39 eV higher, and at this cell's density shifts it by −0.04 eV instead of −0.18. In LAK the spins of far atoms differ from the clean stack's, which adds noise to that energy.", "r²SCAN": -0.18, "PBEsol": -0.18}], "agreement": {"margin": 0.02, "all methods": {"on_each_member's_sign": {"agree": 2, "disagree": 0}, "on_each_pair's_order": {"agree": 0, "disagree": 0, "too_close_to_tell": 1}}}}]}